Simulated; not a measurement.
{"formula": "ZrSiO4", "space_group": "I4_1/amd", "property": "relaxed structure and ground state", "method": {"name": "r²SCAN", "program": "ABINIT 10.8.3", "in_general": "The crystal is relaxed with density functional theory in ABINIT, a plane-wave PAW code, using r²SCAN, a meta-GGA functional, with spin. DFT starts from a learned potential's guess (PET-MAD or PET-OMat) where that lies near the starting structure, and from the starting structure too where the guess goes far. A few collinear magnetic orders are tried wherever a moment survives, and the relaxation keeps the starting symmetry unless such an order lowers it. All this is at 0 K, for perfectly ordered crystals, without zero-point energy, spin–orbit coupling, a Hubbard U or long-range dispersion forces. ABINIT's PAW files are the JTH set, which was made with PBE.", "caveats": ["With this program's PAW files, the formation energies of some oxides, nitrides and fluorides lay 0.04 to 0.07 eV per atom from another program's in tests."]}, "values": {"volume_Å3_per_atom": 10.9, "density_g_per_cm3": 4.65, "formation_energy_eV_per_atom": -3.444, "band_gap_eV": 5.25, "least_direct_gap_eV": 5.48, "magnetic_order": "none"}, "structure": {"origin_choice": 2, "cell": {"a": 6.615, "c": 5.98}, "sites": [["Zr", "4a", 0, 0.75, 0.125], ["Si", "4b", 0, 0.25, 0.375], ["O", "16h", 0, 0.0661, 0.1963]], "relaxed_in": "r²SCAN", "starting_structure": "a measured one from the Crystallography Open Database", "before_relaxation": {"space_group": "I4_1/amd", "origin_choice": 2, "cell": {"a": 6.614, "c": 5.985}, "sites": [["Zr", "4a", 0, 0.75, 0.125], ["Si", "4b", 0, 0.25, 0.375], ["O", "16h", 0, 0.0658, 0.1954]]}}, "measured": ["Measured at an unlisted temperature: a = 6.604 Å and c = 5.978 Å (Kolesov et al., European Journal of Mineralogy, 2001; COD 9005518). The relaxed volume is 0.4% larger. In the measured cell, the relaxed fractional coordinates put every atom within 0.01 Å of its measured place.", "The calculation began from the structure of COD 9002555 (Finch et al., American Mineralogist 86, 681, 2001)."], "notes_on_the_results": {"notes": ["Relaxed ZrSiO₄: space group I4_1/amd, 12 atoms in the primitive cell, 10.90 Å³ per atom, 4.65 g/cm³", "Neighbours: Zr has 8 O (4 at 2.13 and 4 at 2.27 Å). Si has 4 O at 1.62 Å [SiO₄ tetrahedron, angles 97 to 116°]. O has 1 Si at 1.62 Å and 2 Zr at 2.13 and 2.27 Å. The shortest Zr–Si distance is 2.99 Å, Zr–Zr 3.63 Å and Si–Si 3.63 Å.", "Formation energy: −3.444 eV per atom, from ω-Zr (space group P6/mmm, lower in r²SCAN than its usual form), Si (space group Fd-3m) and O₂ molecules.", "Magnetism: no moments survive from a start with parallel spins.", "Band gap (r²SCAN): 5.25 eV, indirect, from Γ to a point near k = (0.42, 0.39, 0.45). The least direct gap is 5.48 eV, at Γ. Here k is in the reciprocal axes of the conventional cell."]}, "run_times": {"this_calculation": ["ABINIT, r²SCAN single point, 2 runs (12 atoms): 98 s (32 k-points, spin-polarised, light settings) and 2.0 min (192 k-points) on 16 vCPUs (AMD EPYC).", "The learned potential PET-OMat, finite-difference Hessian to precondition DFT's relaxation (12 atoms): 8 s on 4 vCPUs (AMD EPYC).", "ABINIT, r²SCAN relaxation (12 atoms, 32 k-points, 2 steps): 2.6 min on 16 vCPUs (AMD EPYC).", "ABINIT, r²SCAN single point with band energies (12 atoms, 4×4×4 k-mesh, bands at 117 k-points): 5.6 min on 16 vCPUs (AMD EPYC).", "Together these used 3.2 vCPU-hours."]}}